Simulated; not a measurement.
{"formula": "LiTbO2", "space_group": "Pnma", "property": "band gap", "method": {"name": "HSE06, without phonons or spin–orbit coupling", "program": "our DFT code"}, "notes": ["HSE06's band edges were sought on its k-mesh, at points where the ground state's bands lie at or near their edges, and where its own levels pointed to a narrower gap. So a place that symmetry doesn't fix is usually taken from those bands, and is only rough.", "Real 4f levels can lie within the gap, and absorb light below it.", "Coordinates of k are in the reciprocal axes of the conventional cell.", "The remaining notes are on the crystal's structure and ground state.", "Tb is calculated as trivalent, with its 4f electrons held in the core, so their moment and levels are left out. Its PAW file is pslibrary's, regenerated with an added f projector that was set by agreement with VASP."], "caution": "The crystal's structure or ground state is in some doubt; see the notes after the results.", "values": {"band_gap_eV": 6.23, "gap_type": "indirect, but nearly direct", "valence_top_at": "near k = (0, 0, 0.13)", "conduction_bottom_at": "Γ", "least_direct_gap_eV": 6.25, "least_direct_gap_at": "Γ"}, "structure": {"cell": {"a": 11.23, "b": 3.39, "c": 5.283}, "sites": [["Li", "4c", 0.0657, 0.25, 0.0961], ["Tb", "4c", 0.3596, 0.25, 0.0453], ["O", "4c", 0.0268, 0.25, 0.743], ["O", "4c", 0.2036, 0.25, 0.3029]], "relaxed_in": "r²SCAN", "starting_structure": "a calculated one from the Materials Project"}, "ground_state": {"method": "r²SCAN", "program": "our DFT code", "energy_above_hull_meV_per_atom": 0, "band_gap_eV": 5.23, "magnetic_order_without_4f_moments": "none"}, "notes_on_the_results": {"notes": ["At their nearest, the two edges' k-points lie 0.16 Å⁻¹ apart.", "The remaining notes are on the crystal's structure and ground state.", "Only estimates put some other structures of this formula higher, so one may still be lower. They rest on stored DFT results in VASP's r²SCAN, shifted by a fit to the scale of our DFT code's r²SCAN. Only the shift depends on structures that a learned potential relaxed."], "on_the_method": {"known_error": "In our tests on 19 crystals other than halides to which it gave over 6 eV, HSE06 missed the measured gap, mostly an edge of absorption, by 0.65 eV on average, and was usually too narrow."}}, "run_times": {"this_property": ["Our DFT code, HSE06 single point with band energies (16 atoms, 24 k-points, bands at 7 k-points): 99 s on 16 vCPUs (Intel Xeon)."]}}